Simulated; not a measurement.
{"formula": "Sr2Pd4Ga3Sn", "space_group": "P-4m2", "property": "relaxed structure and formation energy", "method": {"name": "r²SCAN", "program": "dft", "known_error": "On alloys and other crystals with few anions or none in our tests, it missed measured formation enthalpies by 0.05 eV per atom and volumes by 1.5% on average. Its competing phases and elements may have used any of our builds. Put on one zero, their energies agreed within 0.13 meV per atom in nine of ten, but about one magnetic run in fifty ended in another state."}, "notes": ["A learned potential took the relaxation's first steps, and DFT finished it. No distortion of lower symmetry was looked for, except any that an order of spins or orbitals brings, so the crystal may be unstable against one.", "The values with spin–orbit coupling rest on a further run, with no atom moved. All the others leave it out.", "The hull is built from a list of measured and predicted phases of these elements, in the same method. Most of those were relaxed by a learned potential and then loosely by DFT, which in a few left the potential's cell as it was.", "In our tests the cohesive energies of 22 transition metals missed by 0.4 eV per atom on average, and a compound carries its elements' errors in proportion.", "The states at the Fermi level are averaged over about 0.1 eV.", "A label such as Pd1 counts that element's sites, in the structure's order.", "Our list of phases has no other structure of this formula, so none was compared.", "r²SCAN puts grey tin, the reference for Sn, about 0.1 eV per atom too far below white tin, the metal (against the real difference in Mehl et al., arXiv:2010.07168). So a metal's formation energy can be about 0.1 eV too high for each Sn atom, as our fit to measured intermetallics also finds, with a wide scatter. That changes its energy above the hull only where elemental Sn is a competing phase."], "structure": {"cell": {"a": 4.478, "c": 10.334}, "sites": [["Sr", "2g", 0, 0.5, 0.24], ["Pd", "1a", 0, 0, 0], ["Pd", "1b", 0.5, 0.5, 0], ["Pd", "2g", 0, 0.5, 0.6396], ["Ga", "1c", 0.5, 0.5, 0.5], ["Ga", "2g", 0, 0.5, 0.8845], ["Sn", "1d", 0, 0, 0.5]], "relaxed_in": "r²SCAN", "before_relaxation": {"source": "a calculated one from the Alexandria database", "space_group": "P-4m2", "cell": {"a": 4.535, "c": 10.359}, "sites": [["Sr", "2g", 0, 0.5, 0.2394], ["Pd", "1a", 0, 0, 0], ["Pd", "1b", 0.5, 0.5, 0], ["Pd", "2g", 0, 0.5, 0.6396], ["Ga", "1c", 0.5, 0.5, 0.5], ["Ga", "2g", 0, 0.5, 0.8843], ["Sn", "1d", 0, 0, 0.5]]}}, "values": {"formation_energy_eV_per_atom": -0.744, "energy_above_hull_meV_per_atom": 34, "cohesive_energy_eV_per_atom": 3.92, "band_gap_eV": 0.0, "states_at_fermi_level_per_eV_per_atom": 0.44, "unenhanced_sommerfeld_coefficient_mJ_per_K2_per_mol_of_atoms": 1.03, "density_g_per_cm3": 7.44, "volume_Å3_per_atom": 20.72, "magnetic_order": "none", "formation_energy_with_spin_orbit_eV_per_atom": -0.741, "band_gap_with_spin_orbit_eV": 0.0, "states_at_fermi_level_with_spin_orbit_per_eV_per_atom": 0.44, "dimensions_of_bonding": 3, "is_polar": false, "nearest_neighbours_Å": {"Pd–Ga": 2.53, "Pd–Sn": 2.66, "Sr–Pd": 3.34}, "neighbours": {"Sr": "8 Pd (4 at 3.34 and 4 at 3.40 Å), 6 Ga (4 at 3.42 and 2 at 3.50 Å) and 2 Sn at 3.50 Å", "Pd1 and Pd2": "4 Ga at 2.54 Å, 4 Pd at 3.17 Å and 4 Sr at 3.34 Å", "Pd3": "3 Ga (1 at 2.53 and 2 at 2.66 Å), 2 Sn at 2.66 Å and 4 Sr at 3.40 Å", "Ga1": "4 Pd at 2.66 Å, 4 Sn at 3.17 Å and 4 Sr at 3.50 Å [distorted cuboctahedron]", "Ga2": "5 Pd (1 at 2.53 and 4 at 2.54 Å) and 4 Sr at 3.42 Å", "Sn": "4 Pd at 2.66 Å, 4 Ga at 3.17 Å and 4 Sr at 3.50 Å [distorted cuboctahedron]"}, "shortest_distances_of_other_pairs_Å": {"Ga–Ga": 3.96}, "lowest_mixture_of_other_formulas": [{"formula": "SrPd3Ga2", "space_group": "P6/mmm", "share_of_atoms": 0.675, "formation_energy_eV_per_atom": -0.812, "structure_is_from": "OQMD"}, {"formula": "SrPdSn2", "space_group": "Cmcm", "share_of_atoms": 0.15, "formation_energy_eV_per_atom": -0.716, "structure_is_by_analogy": true}, {"formula": "SrPdGa3", "space_group": "Cmcm", "share_of_atoms": 0.125, "formation_energy_eV_per_atom": -0.659, "structure_is_from": "the Materials Project"}, {"formula": "SrSn", "space_group": "Cmcm", "share_of_atoms": 0.05, "formation_energy_eV_per_atom": -0.795, "structure_is_from": "the Materials Project"}], "energy_above_that_mixture_meV_per_atom": 34}, "notes_on_the_results": {"notes": ["The formation energy is relative to fcc Sr (ferromagnetic in r²SCAN, unlike the real metal; the moments lower that metal by about 8 meV per Sr atom), fcc Pd (ferromagnetic in r²SCAN, unlike the real metal; the moments lower that metal by about 10 meV per Pd atom), α-Ga and grey Sn.", "No lower state came from starting with parallel or opposed spins."]}, "run_times": {"relaxation_and_ground_state": ["The learned potential PET-MAD, first guess at the structure, which DFT may not use (10 atoms): 12 s on 4 vCPUs (AMD EPYC).", "r²SCAN single point, 12 runs (10 atoms): from 15 s (196 k-points, light settings) to 40 s (192 k-points, spin-polarised, light settings) on 4 vCPUs, summing to 5.5 min.", "r²SCAN single point, 2 runs (20 atoms, spin-polarised, light settings): 14 s (98 k-points) and 29 s (128 k-points) on 16 vCPUs (AMD EPYC).", "r²SCAN relaxation, 2 runs (10 atoms, 5 steps): 11 s (196 k-points) and 20 s (432 k-points) on 16 vCPUs (AMD EPYC).", "r²SCAN single point with band energies (10 atoms, 256 k-points, bands at 121 k-points): 16 s on 16 vCPUs (AMD EPYC).", "r²SCAN single point with density of states (10 atoms, 147 k-points, 1,176-point k-mesh for the density of states): 16 s on 16 vCPUs (AMD EPYC).", "r²SCAN+SOC single point with density of states (10 atoms, 147 k-points, 1,176-point k-mesh for the density of states): 52 s on 16 vCPUs (AMD EPYC).", "Together these used 65 vCPU-minutes."]}}